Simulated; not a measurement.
{"reaction": "SiH2 → SiH + H", "what": "Loss of H from silylene as a radical, in the gas", "about": "Each species is calculated as one uncharged molecule in vacuum, in its lowest form found, whatever its form in a real solid, liquid or vapour. Molecules are chosen to fill series, and some have never been made.", "series": ["Loss of H from MH2 as a radical, in the gas", "Loss of X from SiX2 as a radical, in the gas", "Loss of H from SiHₙ as a radical, in the gas"], "method": {"program": "The DFT code, in Gaussian basis sets, with all electrons and scalar relativity (X2C).", "structures": "Shapes, conformers and spins were searched with the learned potential OrbMol-v2. The lowest few of each spin were then relaxed in PBE0-D3(BJ), which also gave the harmonic vibrations. That used x2c-TZVPPall on C and H, and the energies' basis on other atoms.", "energies": "Single points on those structures, each with a search for lower electronic states, in x2c-TZVPPall (quadruple zeta from K on) with added diffuse functions, and with no counterpoise correction. Open shells are unrestricted, and so is a singlet where that lowers it. Each species has the spin that is lowest in ωB97M-V, which is the main method. ωB97M(2) is a double hybrid.", "CCSD(T)": "On restricted Hartree–Fock orbitals, in x2c-TZVPPall, plus MP2's change on going to x2c-QZVPPall with added diffuse functions. Hf to Hg instead have cc-pwCVTZ-PP and cc-pwCVQZ-PP, with core potentials. The valence is correlated, with any shells just under it, and the rest is frozen. It isn't extrapolated to a complete basis.", "thermal_terms": "An ideal gas at 1 bar, of rigid rotors with PBE0-D3(BJ)'s unscaled harmonic vibrations. The entropy of modes under about 100 cm⁻¹ is damped by Grimme's formula. Only one conformer counts, so entropies and free energies of floppy molecules are rough. All the methods share these terms, and the spin–orbit shift.", "charges_and_bond_orders": "Intrinsic charges and spin populations come from the DFT code's own form of intrinsic atomic orbitals, and bond orders are Wiberg–Mayer indices in similar orbitals.", "spin_orbit_coupling": "Only degenerate radicals' first-order lowering is counted, from their PBE0 orbitals, or for a free atom from the DFT code's built-in PBE atom."}, "check_against_measurements": "On 36 measured main-group bond enthalpies (nearly all to H, halogens or alkyls, and none of them to Ga or In), ωB97M-V is off by a mean of 10 kJ/mol (3.1%), and passes the marks that were set beforehand. Its changes between like molecules are 18% off, and 40 of the 40 clear ones have the right sign. The other methods' mean errors are PBE0-D3(BJ) 4.7% on 39, r²SCAN-D4 5.4% on 39, ωB97M(2) 3.3%, CCSD(T) 3.3% on 38. Cases that the two ωB97M functionals were probably fitted to don't count for those.", "check_of_the_search": "Of 139 random reactions that were searched again, with 2.5 times the effort and other random starts, 0 of 263 species and 2 of 32 saddles came out over 4 kJ/mol lower. The largest fall in a barrier was 41 kJ/mol (13%). The reaction enthalpies moved by a mean of 0.1 kJ/mol (0.04%). That leaves out 1 whose repeat hadn't ended.", "products_less_reactants": {"enthalpy_at_298_K_kJ_per_mol": {"ωB97M-V": 324.1, "PBE0-D3(BJ)": 305.2, "r²SCAN-D4": 309.8, "ωB97M(2)": 321.6, "CCSD(T)": 318.8}, "agreement": "The 5 values agree on its sign. They span 19 kJ/mol, or 6% of ωB97M-V's.", "its_parts_kJ_per_mol": {"ωB97M-V electronic energy": 338.0, "spin–orbit shift": -0.9, "PBE0-D3(BJ) zero-point energy": -18.4, "heating to 298 K": 5.4}, "PBE0-D3(BJ)_entropy_at_298_K_J_per_mol_K": 105, "ωB97M-V_Gibbs_energy_at_1_bar_kJ_per_mol": {"298 K": 293, "500 K": 271, "700 K": 248}, "D3(BJ)_dispersion's_part_of_PBE0's_value_kJ_per_mol": 1.0}, "the_broken_bond_in_PBE0-D3(BJ)": {"ligand": "H", "distances_Å": {"Si–H": 1.525}, "bond_order": 0.98, "relaxed_force_constant_N_per_m": 239, "ligand's_intrinsic_charge_e": -0.12, "ligand's_Bader_charge_e": -0.68, "electronic_energy_to_part_the_unrelaxed_fragments_kJ_per_mol": 318, "their_relaxation_afterwards_kJ_per_mol": {"the rest": 0, "the ligand": 0}}, "ceilings_on_the_rate": {"method": "A rough ceiling, as no path was searched: the equilibrium constant, times the rate at which the two products would rejoin if every collision of hard spheres 5 Å across did so, and at most kT/h. A barrier to rejoining, a change of spin or the need to line up makes the real rate lower, perhaps by powers of ten. It's the forward rate alone, in the high-pressure limit, so a small molecule at a reactor's pressure can be far slower, and a surface far faster. The rates aren't checked against measurements, and an error of 10 kJ/mol changes one 8-fold at 300 °C. The methods share their entropies, whose error can be tenfold too, and isn't in the spread.", "200 °C": {"log10_of_the_rate_per_s": {"ωB97M-V": -19.6, "PBE0-D3(BJ)": -17.5, "r²SCAN-D4": -18.1, "ωB97M(2)": -19.3, "CCSD(T)": -19.1}, "spread_across_methods_in_powers_of_ten": 2.1, "in_ωB97M-V": {"set_by": "the products' parting", "ΔH_kJ_per_mol": 327, "log10_of_the_prefactor_of_exp(−ΔH/RT)_per_s": 16.4}}, "300 °C": {"log10_of_the_rate_per_s": {"ωB97M-V": -13.4, "PBE0-D3(BJ)": -11.6, "r²SCAN-D4": -12.1, "ωB97M(2)": -13.1, "CCSD(T)": -12.9}, "spread_across_methods_in_powers_of_ten": 1.7, "in_ωB97M-V": {"set_by": "the products' parting", "ΔH_kJ_per_mol": 328, "log10_of_the_prefactor_of_exp(−ΔH/RT)_per_s": 16.5}}, "400 °C": {"log10_of_the_rate_per_s": {"ωB97M-V": -9.0, "PBE0-D3(BJ)": -7.5, "r²SCAN-D4": -7.9, "ωB97M(2)": -8.8, "CCSD(T)": -8.6}, "spread_across_methods_in_powers_of_ten": 1.5, "in_ωB97M-V": {"set_by": "the products' parting", "ΔH_kJ_per_mol": 329, "log10_of_the_prefactor_of_exp(−ΔH/RT)_per_s": 16.5}}}, "species": [{"species": "SiH2", "name": "silylene", "formula": "H2Si", "spin": "singlet", "spins_tried": ["singlet", "triplet"], "starts_relaxed": {"by the learned potential": 14, "by DFT, until clearly higher": 6}, "in_PBE0-D3(BJ)": {"bonds_to_the_centre": [{"ligand": "H", "count": 2, "distances_Å": {"Si–H": 1.525}, "bond_order": 0.98, "relaxed_force_constant_N_per_m": 239, "ligand's_intrinsic_charge_e": -0.12}], "angles_degrees": {"H–Si–H": [91]}, "centre's_charge_e": {"intrinsic": 0.23, "Bader": 1.36}, "dipole_moment_D": 0.16, "highest_filled_level_eV": -6.89, "orbital_gap_eV": 3.77, "zero_point_energy_kJ_per_mol": 30.5, "entropy_at_298_K_J_per_mol_K": 208, "strongest_harmonic_infrared_bands_[cm⁻¹,km/mol]": [[1009, 74], [2042, 479]], "atoms_Å": "Si 0.000 0.000 0.000; H -1.239 -0.856 0.246; H 0.580 -1.053 -0.939"}}, {"species": "SiH", "name": "silicon monohydride", "formula": "HSi", "spin": "doublet", "⟨S²⟩_in_ωB97M-V": 0.752, "spins_tried": ["doublet", "quartet"], "starts_relaxed": {"by the learned potential": 18, "by DFT, until clearly higher": 2}, "in_PBE0-D3(BJ)": {"bonds_to_the_centre": [{"ligand": "H", "count": 1, "distances_Å": {"Si–H": 1.531}, "bond_order": 0.99, "relaxed_force_constant_N_per_m": 234, "ligand's_intrinsic_charge_e": -0.11}], "centre's_charge_e": {"intrinsic": 0.11, "Bader": 0.71}, "centre's_intrinsic_spin_population": 1.02, "dipole_moment_D": 0.12, "highest_filled_level_eV": -5.53, "orbital_gap_eV": 2.25, "zero_point_energy_kJ_per_mol": 12.1, "entropy_at_298_K_J_per_mol_K": 198, "strongest_harmonic_infrared_bands_[cm⁻¹,km/mol]": [[2020, 264]], "atoms_Å": "Si 0.000 0.000 0.000; H -0.409 0.692 1.303"}}, {"species": "H", "name": "hydrogen atom", "formula": "H", "smiles": "[H]", "spin": "doublet", "⟨S²⟩_in_ωB97M-V": 0.75}], "run_times": ["search over shapes, conformers and spins, with the learned potential OrbMol-v2, 2 runs (2 to 3 atoms): 8 to 11 s each on 4 vCPUs (AMD EPYC).", "PBE0-D3(BJ) relaxations and vibrations, in the DFT code, 3 runs (1 to 3 atoms): 4 to 23 s each on 4 vCPUs (AMD EPYC, Intel Xeon).", "single points in four functionals, with PBE0's charges and bond orders, in the DFT code, 3 runs (1 to 3 atoms): 7 to 12 s each on 4 vCPUs (AMD EPYC, Intel Xeon).", "CCSD(T) in a triple-zeta basis, and MP2 in a quadruple-zeta one, in the DFT code, 3 runs (1 to 3 atoms): 2 to 5 s each on 4 vCPUs (AMD EPYC).", "PBE0-D3(BJ) single points of the two unrelaxed fragments, in the DFT code (2 atoms): 4 s on 4 vCPUs (AMD EPYC)."]}